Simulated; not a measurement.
{"formula": "CoPtO4", "space_group": "Fdd2", "property": "relaxed structure and formation energy", "method": {"name": "r²SCAN+U (U = 2.3 eV on Co)", "program": "our DFT code", "known_error": "On oxides and halides with a U in our tests, it missed measured formation enthalpies by 0.03 eV per atom and volumes by 1% on average. Its competing phases and elements may have used any of our builds. Put on one zero, their energies agreed within 0.13 meV per atom in nine of ten, but about one magnetic run in fifty ended in another state."}, "notes": ["A learned potential took the relaxation's first steps, and DFT finished it. No distortion of lower symmetry was looked for, except any that an order of spins or orbitals brings, so the crystal may be unstable against one.", "The values with spin–orbit coupling rest on a further run, with no atom moved and the spins started along c. All the others leave it out. In our tests on six compounds, our DFT code and VASP differed by 0.01 eV per atom on average in the coupling's effect on the formation energy.", "The hull is built from a list of measured and predicted phases of these elements, in the same method. Most of those were relaxed by a learned potential and then loosely by DFT, which in a few left the potential's cell as it was.", "The energies of the metals with a U, and of O₂, F₂ and Cl₂, each have a shift that is fitted to measured formation enthalpies.", "The states at the Fermi level are averaged over about 0.1 eV.", "A label such as O1 counts that element's sites, in the structure's order.", "The formation energy is relative to Co's fitted energy, fcc Pt and O₂'s fitted energy.", "r²SCAN+U can choose the wrong magnetic order, or give one to a crystal that really has none."], "caution": "Some of these results are doubtful; see the notes after them.", "values": {"formation_energy_eV_per_atom": -0.837, "energy_above_hull_meV_per_atom": 34, "band_gap_eV": 0.0, "states_at_fermi_level_per_eV_per_atom": 0.23, "unenhanced_sommerfeld_coefficient_mJ_per_K2_per_mol_of_atoms": 0.53, "density_g_per_cm3": 8.96, "volume_Å3_per_atom": 9.82, "magnetic_order": "ferromagnetic", "kind_of_order_is_decided_in_this_method": true, "net_moment_μB_per_formula_unit": 1.0, "formation_energy_with_spin_orbit_eV_per_atom": -0.855, "band_gap_with_spin_orbit_eV": 0.0, "states_at_fermi_level_with_spin_orbit_per_eV_per_atom": 0.25, "dimensions_of_bonding": 3, "is_polar": true, "nearest_neighbours_Å": {"Co–O": 1.89, "Pt–O": 1.94}, "neighbours": {"Co": "6 O (2 at 1.89 and 4 at 1.91 Å) [CoO₆ octahedron, angles 78 to 100°]", "Pt": "6 O (2 at 1.94, 2 at 1.96 and 2 at 1.98 Å) [PtO₆ octahedron, angles 75 to 104°]", "O1": "1 Co at 1.91 Å and 2 Pt at 1.94 and 1.98 Å", "O2": "2 Co at 1.89 and 1.91 Å and 1 Pt at 1.96 Å"}, "shortest_distances_of_other_pairs_Å": {"Co–Pt": 2.96, "Co–Co": 3.47, "Pt–Pt": 3.47}, "lowest_mixture_of_other_formulas": [{"formula": "PtO2", "space_group": "Pnnm", "share_of_atoms": 0.5, "formation_energy_eV_per_atom": -0.724, "structure_is_from": "the Materials Project"}, {"formula": "Co3O4", "space_group": "Fd-3m", "share_of_atoms": 0.389, "formation_energy_eV_per_atom": -1.309, "structure_is_from": "the Materials Project"}, {"formula": "O2", "share_of_atoms": 0.111}], "energy_above_that_mixture_meV_per_atom": 34}, "structure": {"cell": {"a": 8.702, "b": 8.998, "c": 6.018}, "sites": [["Co", "8a", 0, 0, 0], ["Pt", "8a", 0, 0, 0.4926], ["O", "16b", 0.1067, 0.0854, 0.7528], ["O", "16b", 0.1084, 0.0873, 0.2385]], "relaxed_in": "r²SCAN+U (U = 2.3 eV on Co)", "before_relaxation": {"source": "a calculated one from the Alexandria database", "space_group": "I4_1md", "cell": {"a": 6.375, "c": 6.221}, "sites": [["Co", "4a", 0, 0, 0], ["Pt", "4a", 0, 0, 0.4903], ["O", "8b", 0, 0.1911, 0.7476], ["O", "8b", 0, 0.1948, 0.2388]]}}, "notes_on_the_results": {"notes": ["The crystal's relaxation began in space group I4_1md with 12 atoms in the primitive cell, and didn't keep that symmetry.", "Through its 6 O, Co shares edges with 2 Pt, and corners with 4 Co (Co–O–Co 132°) and 4 Pt. Through its 6 O, Pt shares edges with 2 Co, and corners with 4 Co and 4 Pt (Pt–O–Pt 125°).", "No other structure of this formula was found to lie lower.", "Occupations of the d shells' natural orbitals, out of 1 for each spin, with U = 2.3 eV on Co: Co, majority 0.99 × 3, 0.33, 0.32 and minority 0.99, 0.97, 0.95, 0.32, 0.31.", "Its electrons could fill whole bands, but these overlap the next by at least 0.73 eV.", "The crystal comes out as a metal with its U, which suits insulators: a U favours moments, and an order of charges or orbitals that would open a gap can be missed."]}, "run_times": {"relaxation_and_ground_state": ["The learned potential PET-OMat, first guess at the structure, which DFT may not use (12 atoms): 9 s on 4 vCPUs (AMD EPYC).", "Our DFT code, r²SCAN+U single point, 17 runs (12 atoms): from 12 s (72 k-points, spin-polarised) to 61 s (192 k-points, spin-polarised, light settings) on 4 vCPUs (AMD EPYC), summing to 6.6 min.", "Our DFT code, r²SCAN+U single point, 9 runs (spin-polarised): from 10 s (12 atoms, 189 k-points, light settings) to 2.0 min (24 atoms, 360 k-points) on 16 vCPUs (AMD EPYC), summing to 6.7 min.", "Our DFT code, r²SCAN+U search for the lowest filling of the orbitals, 2 runs (12 atoms, 3×3×3 k-mesh, spin-polarised, light settings): 3.2 to 3.8 min each on 4 vCPUs (AMD EPYC).", "Our DFT code, r²SCAN+U relaxation, 10 runs (spin-polarised): from 24 s (12 atoms, 7×7×7 k-mesh, 5 steps) to 2.2 min (24 atoms, 144 k-points, 7 steps) on 16 vCPUs, summing to 8.8 min.", "Our DFT code, r²SCAN+U single point with band energies, 2 runs (12 atoms, 720 k-points, spin-polarised): 28 s (bands at 30 k-points) and 49 s (bands at 367 k-points) on 16 vCPUs (AMD EPYC).", "Our DFT code, r²SCAN+U single point with density of states (12 atoms, 6×6×6 k-mesh, 12×12×12 k-mesh for the density of states, spin-polarised): 28 s on 16 vCPUs (AMD EPYC).", "Our DFT code, r²SCAN+U+SOC single point with density of states (12 atoms, 6×6×6 k-mesh, 12×12×12 k-mesh for the density of states): 77 s on 16 vCPUs (Intel Xeon).", "Together these used 5.8 vCPU-hours."]}}